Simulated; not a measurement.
{"film": "amorphous In–Zn oxide (In:Zn = 1:2)", "defect": "an oxygen vacancy", "method": "Plane-wave PAW DFT in VASP 6.6.1, with the potentials In_d, Ga_d_GW, Zn, O and H, at 450 eV, in a periodic amorphous cell of about 72 metal atoms, made self-consistent at the one k-point (¼, ¼, ¼). Each run begins with a rough one in PBEsol, which in a charged cell gives a BRMIX warning, as it starts from neutral atoms. Every run is a single point at a structure that r²SCAN relaxed in our DFT code, in a cell that a learned potential had quenched. A defect's structure is a minimum from a search about one site. It needn't be the lowest there, nor its charge the stable one. The cell has one defect for about 100 O, and a uniform background cancels any charge. Its O are matched to the perfect film's by the least movement, which also names any vacant site, and a distance from the defect is from the nearest of that site and its H. r²SCAN and LAK are meta-GGAs, and HSE06 is a screened hybrid. A hyperfine coupling, as ESR or ENDOR sees it, is between the cell's one unpaired electron and a nucleus, with the atoms at rest, scalar relativity and no spin–orbit coupling. It has an isotropic (Fermi contact) part and a dipolar one, and its principal values include both. The core's polarisation is included for O, and left out for the metals. The nuclear g-factors are 5.586 for ¹H, −0.758 for ¹⁷O, 1.231 for ¹¹⁵In, 1.344 for ⁶⁹Ga and 0.350 for ⁶⁷Zn, from PySCF's table. An atom's spin is that within its own sphere, so the atoms' spins add up to less than one, and H's small sphere holds only about 37% of a neutral H atom's. The spread is the share of the atoms over which the spin lies, by the participation ratio of their spins' sizes. The pattern's standard deviation is that in field of all the ESR lines together, resolved splittings included, from the couplings of all the cell's In, Ga and H, taken as those isotopes, over all directions, at a g of 2 and in a much greater field. It isn't one line's width, and where one nucleus gives most of it, ESR may see separate lines. In, Ga and Zn count as bonded to O within 2.65, 2.35 and 2.5 Å, and to H within 2.45, 2.2 and 2.25, and H to O within 1.3.", "film's_making": "The film is modelled by 7 cubic, periodic and stoichiometric cells of 156 atoms, with no surface and no hydrogen of their own. A learned potential cooled each from a melt, at 10 K/ps from 1,900 to 700 K, at no pressure. 1 more of this film's cells was dropped for beginning to crystallise. r²SCAN relaxed the cells to zero pressure, though a cube keeps a shear stress of about 1 GPa, and aged them: it put a vacancy (neutral, and +2) or a proton at each O, or a hydride beside each metal atom, relaxed, undid that and relaxed again, and kept any form that was over 0.04 eV lower with no O–O or metal–metal bond. A wider search can still find lower ones. A sputtered or ALD film isn't made so, and its structure may differ.", "known_errors": "Such a form is almost never the stable one, and many sites have none. Of about 2,100, 99% lay over the mean of the two neighbouring charges in HSE06, and a neutral H atom by 1.7 to 3.2 eV. In eight small radicals in r²SCAN, each element's largest principal values were on average within 3% of those of PySCF with all electrons. In another, whose spin lies in a p orbital of O, r²SCAN's isotropic part there was 50% too large, and HSE06's 4%. At a Zn with spin in its d shell, the core's term that is left out can exceed the isotropic coupling. In six defects' cells in r²SCAN, four k-points moved the largest isotropic coupling by at most 3%, though in three the gap closed, so a larger cell, which wasn't tried, might not hold the electron so. LAK's and HSE06's values are at r²SCAN's structure, and would differ at their own. No second code has repeated a film.", "lab_check": "Against the largest principal values at ten nuclei, of interstitial Zn in ZnSe, H in CaF₂, muonium in MgO and the radicals ZnH, GaO and InO, HSE06's median miss was 5%, with eight within 30%, which passes our bars of 15% and three quarters. r²SCAN's was 5%, and LAK's 6%. But the only Ga and In among them, in GaO and InO, were 46 and 68% too small in HSE06, 30 and 44% in r²SCAN, and 10 and 12% in LAK. We found no measured coupling of a vacancy, or in a film.", "series": "Hyperfine couplings: oxygen vacancies in amorphous In–Zn oxide (In:Zn = 1:2)", "cell": {"name": "cell 4, site 88", "atoms_with_no_defect": "In24 Zn48 O84", "side_Å": 12.48, "film's_density_g/cm³": 6.17}, "charge": "+1", "metals_about_the_vacant_site_in_the_perfect_film": "In2Zn", "atoms_within_4_Å_of_the_defect_or_described_below,_by_their_numbers_in_this_cell,_xyz_in_Å": "the vacant site: 0.00 0.00 0.00; Zn 30: 0.33 1.47 -0.88; In 3: 1.48 -0.87 1.19; In 6: -0.27 -1.64 -1.36; O 118: -2.00 -1.56 -0.26; O 112: 0.28 -2.56 1.04; Zn 57: -2.74 -0.14 0.92; O 105: 0.32 2.99 0.37; O 89: -0.89 1.68 -2.36; O 98: 1.30 0.48 2.73; O 131: 1.62 -1.52 -2.27; Zn 47: 1.33 2.25 1.92; Zn 35: -1.59 -2.37 1.53; O 122: 1.90 1.90 -2.01; O 109: 3.28 -0.73 0.19; Zn 24: -0.65 0.37 3.35; O 99: -3.05 1.56 0.26; O 72: -2.10 -0.75 2.65; O 144: -1.46 -1.26 -3.14; O 146: -1.13 2.14 2.84; In 11: -1.90 3.16 1.17; Zn 62: -0.57 0.33 -3.81; In 15: 1.31 -3.96 2.28", "electrons": "one more than O²⁻, OH⁻, H⁻ and H₂ need", "spin's_spread": {"r²SCAN": 0.095, "LAK": 0.091, "HSE06": 0.081}, "atom_with_the_most_spin_in_its_sphere": {"r²SCAN": "Zn 30", "LAK": "Zn 30", "HSE06": "Zn 30"}, "nuclei,_which_are_any_H_and_the_atoms_with_the_most_spin_or_contact_density": [{"nucleus": "⁶⁷Zn of atom 30", "neighbours": "O at 1.93, 1.97 and 1.99 Å; nearest metal Zn at 2.85 Å", "from_the_defect_Å": 1.74, "in_the_perfect_film": "O at 1.88, 1.96, 2.00 and 2.06 Å; nearest metal Zn at 2.84 Å", "moved_from_there_Å": 0.16, "spin_in_s,_p_and_d": {"r²SCAN": "0.035 0.040 0.004", "LAK": "0.037 0.043 0.003", "HSE06": "0.036 0.040 0.004"}, "isotropic_coupling_MHz": {"r²SCAN": 158, "LAK": 159, "HSE06": 156}, "principal_values_MHz": {"r²SCAN": [150, 152, 173], "LAK": [150, 151, 176], "HSE06": [148, 149, 171]}}, {"nucleus": "¹⁷O of atom 131", "neighbours_(and_how_many_O_each_metal_has)": "Zn at 2.04 Å (5 O), In at 2.10 Å (5 O), In at 2.15 Å (6 O)", "from_the_defect_Å": 3.18, "in_the_perfect_film": "Zn at 2.03 Å (5 O), In at 2.14 Å (6 O), Zn at 2.15 Å (4 O), In at 2.19 Å (5 O)", "moved_from_there_Å": 0.09, "spin_in_s,_p_and_d": {"r²SCAN": "0.003 0.069 0.000", "LAK": "0.004 0.070 0.000", "HSE06": "0.004 0.068 0.000"}, "isotropic_coupling_MHz": {"r²SCAN": -28.0, "LAK": -30.8, "HSE06": -30.5}, "principal_values_MHz": {"r²SCAN": [-14.7, -15.0, -54.2], "LAK": [-18.2, -18.6, -55.7], "HSE06": [-17.1, -17.4, -56.9]}}, {"nucleus": "¹¹⁵In of atom 3", "neighbours": "O at 2.05, 2.07, 2.08 and 2.30 Å; nearest metal Zn at 2.86 Å", "from_the_defect_Å": 2.09, "in_the_perfect_film": "O at 2.06, 2.09, 2.10, 2.10 and 2.29 Å; nearest metal Zn at 2.86 Å", "moved_from_there_Å": 0.09, "spin_in_s,_p_and_d": {"r²SCAN": "0.022 0.032 0.011", "LAK": "0.020 0.034 0.011", "HSE06": "0.028 0.034 0.012"}, "isotropic_coupling_MHz": {"r²SCAN": 664, "LAK": 613, "HSE06": 751}, "principal_values_MHz": {"r²SCAN": [619, 621, 754], "LAK": [563, 564, 711], "HSE06": [700, 701, 852]}}, {"nucleus": "¹⁷O of atom 118", "neighbours_(and_how_many_O_each_metal_has)": "Zn at 1.99 Å (4 O), Zn at 2.01 Å (4 O), Zn at 2.02 Å (4 O), In at 2.05 Å (5 O)", "from_the_defect_Å": 2.55, "in_the_perfect_film": "Zn at 1.96 Å (4 O), Zn at 1.98 Å (4 O), Zn at 1.99 Å (4 O), In at 2.09 Å (5 O)", "moved_from_there_Å": 0.32, "spin_in_s,_p_and_d": {"r²SCAN": "0.003 0.047 0.000", "LAK": "0.003 0.049 0.000", "HSE06": "0.003 0.045 0.000"}, "isotropic_coupling_MHz": {"r²SCAN": -25.3, "LAK": -26.8, "HSE06": -27.4}, "principal_values_MHz": {"r²SCAN": [-16.1, -16.4, -43.5], "LAK": [-17.8, -18.3, -44.3], "HSE06": [-18.3, -18.4, -45.5]}}, {"nucleus": "¹¹⁵In of atom 6", "neighbours": "O at 2.05, 2.08, 2.10, 2.18 and 2.63 Å; nearest metal Zn at 2.89 Å", "from_the_defect_Å": 2.15, "in_the_perfect_film": "O at 2.09, 2.09, 2.13, 2.17 and 2.19 Å; nearest metal Zn at 2.87 Å", "moved_from_there_Å": 0.04, "spin_in_s,_p_and_d": {"r²SCAN": "0.003 0.010 0.013", "LAK": "0.002 0.010 0.013", "HSE06": "0.006 0.012 0.013"}, "isotropic_coupling_MHz": {"r²SCAN": 81, "LAK": 37, "HSE06": 142}, "principal_values_MHz": {"r²SCAN": [59, 67, 116], "LAK": [15, 20, 77], "HSE06": [119, 123, 184]}}, {"nucleus": "¹¹⁵In of atom 15", "neighbours": "O at 2.10, 2.13, 2.17, 2.17, 2.48 and 2.50 Å; nearest metal Zn at 3.10 Å", "from_the_defect_Å": 4.75, "in_the_perfect_film": "O at 2.08, 2.08, 2.16, 2.17, 2.58 and 2.59 Å; nearest metal Zn at 3.09 Å", "moved_from_there_Å": 0.06, "spin_in_s,_p_and_d": {"r²SCAN": "0.003 0.002 0.000", "LAK": "0.002 0.002 0.000", "HSE06": "0.003 0.002 0.000"}, "isotropic_coupling_MHz": {"r²SCAN": 84.5, "LAK": 65.6, "HSE06": 86.6}, "principal_values_MHz": {"r²SCAN": [82.3, 82.8, 88.5], "LAK": [63.3, 63.8, 69.6], "HSE06": [84.1, 84.6, 91.1]}}], "ESR_pattern's_standard_deviation_mT": {"whole": {"r²SCAN": 69.7, "LAK": 63.9, "HSE06": 79.4}, "without_the_nucleus_that_adds_most": {"r²SCAN": 13.0, "LAK": 8.8, "HSE06": 17.8}}, "run_times": ["r²SCAN single point with spin, and hyperfine couplings, in VASP (155 atoms): 2,130 s on 16 vCPUs (AMD EPYC).", "LAK single point with spin, and hyperfine couplings, in VASP (155 atoms): 1,504 s on 16 vCPUs (Intel Xeon).", "HSE06 single point with spin, and hyperfine couplings, in VASP (155 atoms): 3,436 s on 32 vCPUs (AMD EPYC)."]}